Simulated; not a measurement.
{"formula": "SnS2", "space_group": "P-3m1", "property": "the elastic constants, and the bulk, shear and Young's moduli", "method": {"name": "small strains, starting from the crystal as relaxed in optB86b-vdW", "program": "VASP 6.6.1", "run_in": "optB86b-vdW", "as_run": ["VASP strained the relaxed crystal, in optB86b-vdW."], "by_quantity": ["bulk modulus: optB86b-vdW, Hill's mean"], "in_general": "The cell is strained slightly along each independent direction, its atoms are relaxed, and the elastic constants are read from the stresses, in the ground state's own method and magnetic order. The moduli are Hill's means for a dense polycrystal at 0 K. They say how a perfect crystal gives at first, and nothing of when it yields or breaks. Our DFT code, VASP or ABINIT gives the forces and stresses, and our own scripts fit the constants to them. Outside our DFT code they also relax the atoms, and they correct VASP's stress for its cutoff."}, "notes": ["VASP strained the relaxed crystal, in optB86b-vdW."], "caution": "Some of these results are doubtful; see the notes after them.", "values": {"bulk_modulus_in_GPa": 34, "shear_modulus_in_GPa": 22, "Young's_modulus_in_GPa": 54}, "structure": {"cell": {"a": 3.682, "c": 5.893}, "sites": [["Sn", "1a", 0, 0, 0], ["S", "2d", "1/3", "2/3", 0.2515]], "relaxed_in": "optB86b-vdW", "starting_structure": "a measured one from the Crystallography Open Database"}, "notes_on_the_results": {"notes": ["Elastic constants in GPa (atoms relaxed under strains of about 1%, x along a and y in the plane of a and b): C₁₁ = 122, C₁₂ = 32.3, C₁₃ = 13.1, C₃₃ = 27.8, C₄₄ = 10.1, C₁₄ = −1.3.", "A polycrystal, by Hill's mean: bulk modulus 34.2 GPa, shear modulus 21.7 GPa, Young's modulus 53.8 GPa, Poisson's ratio 0.24. The crystal is so anisotropic that the mean is only a rough guide, since Reuss's and Voigt's bounds put the bulk modulus between 25.0 and 43.3 GPa and the shear modulus between 16.2 and 27.3 GPa."]}, "run_times": {"this_calculation": ["The learned potential PET-OMat, finite-difference Hessian to precondition DFT's relaxation, 5 runs (3 atoms): 7 to 10 s each on 4 vCPUs (AMD EPYC), summing to 47 s.", "VASP, optB86b-vdW relaxation in a fixed cell for the elastic constants, 5 runs (3 atoms, 288 k-points): from 28 s (2 steps) to 97 s (3 steps) on 16 vCPUs (AMD EPYC), summing to 5.2 min.", "Together these used 86 vCPU-minutes."]}}